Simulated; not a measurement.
{"formula": "Ba3Fe2ZrO8", "space_group": "P-3m1", "property": "effective masses", "method": {"name": "r²SCAN+U without spin–orbit coupling or phonons, as the bare bands' conductivity masses, averaged over each edge's carriers at 300 K", "program": "The DFT code and BoltzTraP2 26.3.1"}, "notes": ["A carrier's mass is the harmonic mean over directions.", "The distance to the next band is the least at one k-point, among the states within 0.1 eV of the edge.", "The moments are held in their order, which a real crystal may have lost at 300 K. Another order, even of nearly the same energy, can halve or double a heavy mass.", "These masses can depend strongly on the U, and with the same U two codes differed by a quarter in one of our tests. Real carriers in such a crystal may hop as small polarons, which are left out.", "The remaining notes are on the crystal's structure and ground state.", "In our tests on oxides, the gap in r²SCAN with a U missed measured ones by 0.5 eV on average, and was about as often too wide as too narrow.", "r²SCAN+U can choose the wrong magnetic order, or give one to a crystal that really has none."], "caution": "Some of these results are doubtful; see the notes after them.", "values": {"electron_mass_mₑ": 5.8, "electron_masses_by_direction_mₑ": {"in the ab plane": 4.2, "along c": 22}, "electron_density_of_states_mass_mₑ": 8.1, "effective_density_of_conduction_states_at_300_K_per_cm3": 5.8e+20, "conduction_bottom_at": "Γ", "distance_to_the_next_conduction_band_of_its_spin_eV": 0.0, "hole_mass_mₑ": 6.4, "hole_masses_by_direction_mₑ": {"in the ab plane": 32, "along c": 2.5}, "hole_density_of_states_mass_mₑ": 12, "effective_density_of_valence_states_at_300_K_per_cm3": 1.1e+21, "valence_top_at": "K", "distance_to_the_next_valence_band_of_its_spin_eV": 0.03}, "structure": {"cell": {"a": 5.882, "c": 7.485}, "sites": [["Ba", "1a", 0, 0, 0], ["Ba", "2d", "1/3", "2/3", 0.341], ["Fe", "2d", "1/3", "2/3", 0.7795], ["Zr", "1b", 0, 0, 0.5], ["O", "2d", "1/3", "2/3", 0.0184], ["O", "6i", 0.1642, 0.8358, 0.6689]], "relaxed_in": "r²SCAN+U (U = 2.5 eV on Fe)", "starting_structure": "a calculated one from the Alexandria database"}, "ground_state": {"method": "r²SCAN+U", "program": "dft", "energy_above_hull_meV_per_atom": 62, "magnetic_order": "antiferromagnetic"}, "notes_on_the_results": {"notes": ["Two bands of one spin meet at the conduction bottom, to within 5 meV."], "on_the_method": {"known_error": "We have no test on magnets or on bands as narrow as its electrons' and holes', whose masses depend strongly on the functional and the U, and whose real carriers often hop as small polarons."}}, "run_times": {"this_property": ["r²SCAN+U single point with band energies, 5 runs (14 atoms, 240 k-points, spin-polarised): from 20 s (bands at 38 k-points) to 76 s (bands at 320 k-points) on 16 vCPUs (AMD EPYC), summing to 4.0 min.", "BoltzTraP2, band interpolation and Boltzmann transport (14 atoms, 12 bands, 266 irreducible k-points): 7 s on 4 vCPUs (Intel Xeon).", "Together these used 64 vCPU-minutes."]}}